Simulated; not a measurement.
{"formula": "Fe3Rh2", "space_group": "I4/mmm", "property": "relaxed structure and formation energy", "method": {"name": "r²SCAN", "program": "dft", "known_error": "On magnetic metals in our tests, it missed measured formation enthalpies by 0.08 eV per atom and volumes by 2% on average. Its competing phases and elements may have used any of our builds. Put on one zero, their energies agreed within 0.13 meV per atom in nine of ten, but about one magnetic run in fifty ended in another state."}, "notes": ["A learned potential took the relaxation's first steps, and DFT finished it. No distortion of lower symmetry was looked for, except any that an order of spins or orbitals brings, so the crystal may be unstable against one.", "The hull is built from a list of measured and predicted phases of these elements, in the same method. Most of those were relaxed by a learned potential and then loosely by DFT, which in a few left the potential's cell as it was.", "In our tests the cohesive energies of 22 transition metals missed by 0.4 eV per atom on average, and a compound carries its elements' errors in proportion.", "The states at the Fermi level are averaged over about 0.1 eV.", "A label such as Fe1 counts that element's sites, in the structure's order.", "The formation energy is relative to ferromagnetic bcc Fe and fcc Rh.", "Our list of phases has no other structure of this formula, so none was compared.", "r²SCAN puts the magnetic metals Cr, Fe and Co too low in energy beside many of their compounds, so one that has been made can seem unstable, most of all where that element is among its competing phases. In our tests, the formation energies of CoSb, Co₂P, Zr₂Co, HfCo₂, FeGe, FeSi and Cr₃Si lay about 0.1 to 0.2 eV per atom above measured ones, but those of Pt's alloys with Cr or Fe (CrPt₃, FePt, FePt₃ and Fe₃Pt) lay about as far below.", "The calculation leaves out spin–orbit coupling, which is strong on Rh, and can change or remove the moments, and with them the order and any gap.", "r²SCAN can give a metal moments that are too large, or that the real one lacks, and can choose the wrong order."], "structure": {"cell": {"a": 2.951, "c": 15.022}, "sites": [["Fe", "2a", 0, 0, 0], ["Fe", "4e", 0, 0, 0.2033], ["Rh", "4e", 0, 0, 0.3993]], "relaxed_in": "r²SCAN", "before_relaxation": {"source": "a calculated one from the Alexandria database", "space_group": "I4/mmm", "cell": {"a": 2.965, "c": 15.113}, "sites": [["Fe", "2a", 0, 0, 0], ["Fe", "4e", 0, 0, 0.2046], ["Rh", "4e", 0, 0, 0.3983]]}}, "values": {"formation_energy_eV_per_atom": -0.206, "energy_above_hull_meV_per_atom": 12, "cohesive_energy_eV_per_atom": 5.18, "band_gap_eV": 0.0, "states_at_fermi_level_per_eV_per_atom": 0.71, "unenhanced_sommerfeld_coefficient_mJ_per_K2_per_mol_of_atoms": 1.66, "density_g_per_cm3": 9.48, "volume_Å3_per_atom": 13.08, "magnetic_order": "ferromagnetic", "kind_of_order_is_decided_in_this_method": true, "net_moment_μB_per_formula_unit": 11.42, "dimensions_of_bonding": 3, "is_polar": false, "nearest_neighbours_Å": {"Fe–Fe": 2.51, "Fe–Rh": 2.58}, "neighbours": {"Fe1": "8 Rh at 2.58 Å and 4 Fe at 2.95 Å", "Fe2": "8 Fe (4 at 2.51 and 4 at 2.95 Å) and 5 Rh (4 at 2.59 and 1 at 2.94 Å)", "Rh": "9 Fe (4 at 2.58, 4 at 2.59 and 1 at 2.94 Å) and 5 Rh (4 at 2.95 and 1 at 3.02 Å)"}, "lowest_mixture_of_other_formulas": [{"formula": "Fe5Rh3", "space_group": "Cmmm", "share_of_atoms": 0.6, "formation_energy_eV_per_atom": -0.212, "structure_is_from": "Alexandria"}, {"formula": "Fe9Rh7", "space_group": "Pm-3m", "share_of_atoms": 0.4, "formation_energy_eV_per_atom": -0.226, "structure_is_by_analogy": true}], "energy_above_that_mixture_meV_per_atom": 12}, "measured": ["Measured on Fe0.6Rh0.4 (alloy): saturation moment per atom 2.26 μB (0 K)."], "notes_on_the_results": {"notes": ["The relaxed crystal is itself among the listed phases, one from Alexandria."]}, "run_times": {"relaxation_and_ground_state": ["The learned potential PET-OMat, first guess at the structure, which DFT may not use (5 atoms): 11 s on 4 vCPUs (AMD EPYC).", "r²SCAN single point, 15 runs: from 6 s (5 atoms, 128 k-points, spin-polarised) to 23 s (5 atoms, 1,600 k-points, spin-polarised) on 4 vCPUs (AMD EPYC), summing to 3.5 min.", "r²SCAN single point, 3 runs (spin-polarised, light settings): from 6 s (10 atoms, 400 k-points) to 12 s (20 atoms, 288 k-points) on 16 vCPUs (AMD EPYC), summing to 29 s.", "r²SCAN relaxation, 2 runs (5 atoms, 675 k-points, spin-polarised): 20 s (5 steps) and 20 s (6 steps) on 4 vCPUs (AMD EPYC).", "r²SCAN relaxation, 3 runs (spin-polarised): from 12 s (5 atoms, 1,600 k-points, 4 steps) to 15 s (10 atoms, 360 k-points, 7 steps) on 16 vCPUs (AMD EPYC), summing to 39 s.", "r²SCAN single point with band energies (5 atoms, 1,600 k-points, bands at 292 k-points, spin-polarised): 13 s on 16 vCPUs (AMD EPYC).", "Together these used 39 vCPU-minutes."]}}